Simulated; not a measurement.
{"formula": "Sb2Te3", "space_group": "C2/m", "property": "Mössbauer parameters", "of": {"nucleus": "121Sb"}, "method": {"name": "r²SCAN+rVV10", "program": "dft", "known_error": "In our tests its isomer shifts missed 16 measured ones by 0.5 mm/s on average, and its quadrupole couplings missed 83 measured ones of various elements, three of them Sb's, by 10% in the median."}, "notes": ["The parameters are for atoms at rest. Velocities are for the γ ray of 37.13 keV. The coupling is eQVzz, for the ground level's tabulated quadrupole moment Q of −543 mb (Stone, IAEA, INDC(NDS)-0833, 2021). A site's number counts its element's sites in the structure's order.", "The isomer shift is against InSb, from the density at the nucleus by a straight line that is fitted to the measured shifts of 16 sites. In our tests that line put InSb itself at +0.47 mm/s, and not at zero. How well it ranks similar crystals hasn't been tested.", "Spin–orbit coupling is left out, which can move the gradients at and beside Sb and Te. In our tests it moved some heavy elements' by next to nothing, and Bi's in Bi₂Se₃ by over half.", "The remaining notes are on the crystal's structure and ground state.", "A crystal with this formula and space group has been made, but this one began from another, predicted structure, and needn't have the same arrangement of atoms.", "The ground state's two gaps alone don't show whether spin–orbit coupling has inverted the bands.", "Without spin–orbit coupling, a narrow gap in r²SCAN+rVV10 of a compound of Sb, Te, Hg or Tl can be too wide as well as too narrow.", "With spin–orbit coupling a gap in r²SCAN+rVV10 is usually too narrow, unless the bands are inverted, so it needn't be nearer the real one than the gap without."], "values": {"sites": {"Sb1": {"isomer_shift_mm_per_s": -4.87, "quadrupole_coupling_mm_per_s": 6.73, "Vzz_1e21_V_per_m2": -15.4, "asymmetry": 0.15, "Vzz_axis": "at 32° to its shortest bond (to Te)"}, "Sb2": {"isomer_shift_mm_per_s": -6.27, "quadrupole_coupling_mm_per_s": -1.3, "Vzz_1e21_V_per_m2": 2.97, "asymmetry": 0.63, "Vzz_axis": "at 57° to its shortest bond (to Te)"}}, "mean_isomer_shift_mm_per_s": -5.57}, "structure": {"cell": {"a": 15.027, "b": 4.264, "c": 10.442, "beta": 95.76}, "sites": [["Sb", "4i", 0.1138, 0, 0.4514], ["Sb", "4i", 0.3021, 0, 0.8606], ["Te", "4i", 0.1225, 0, 0.9608], ["Te", "4i", 0.2798, 0, 0.3412], ["Te", "4i", 0.4718, 0, 0.7117]], "relaxed_in": "r²SCAN+rVV10", "starting_structure": "a calculated one from the Alexandria database"}, "ground_state": {"method": "r²SCAN+rVV10", "program": "dft", "energy_above_hull_meV_per_atom": 0, "magnetic_order": "none"}, "notes_on_the_results": {"notes": ["By Löwdin's projections, Sb1's valence shell holds 1.89 s and 2.84 p electrons, of which the p orbital along the axis of Vzz holds 1.04 electrons, and the two across it 0.90 each on average; Sb2's valence shell holds 1.93 s and 2.73 p electrons, of which the p orbital along the axis of Vzz holds 0.89 electrons, and the two across it 0.92 each on average. These counts move charge from anions to cations, so they compare only between sites with like neighbours, and to about 0.03 electron. In our tests an imbalance of under 0.2 electron followed the gradient poorly. In a few test crystals an s electron was worth about −19 mm/s of shift, and a p electron +1."]}, "run_times": {"this_property": ["r²SCAN+rVV10 single point with electric field gradients (10 atoms, 120 k-points): 12 s on 16 vCPUs (AMD EPYC).", "r²SCAN+rVV10 single point (10 atoms, 120 k-points): 12 s on 16 vCPUs (AMD EPYC).", "Together these used 6.4 vCPU-minutes."]}}